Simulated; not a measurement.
{"formula": "BeSe", "space_group": "F-43m", "property": "lattice thermal conductivity", "of": {"temperature_K": 300}, "method": {"name": "the phonons' Boltzmann equation with three-phonon, four-phonon and isotope scattering, and wave-like tunnelling between branches, on forces from r²SCAN", "program": "The DFT code, phono3py 4.13 and FourPhonon 1.3, with our own scripts for the force constants", "known_error": "In our test of r²SCAN near 300 K on 44 crystals that are bonded in three dimensions, it lay typically 13% above single crystals' measured values and 50% above polycrystals', and one in ten was off by a factor of 2."}, "notes": ["The conductivity is a mean over directions, for the perfect lattice as it is at 0 K, whether or not that survives to this temperature.", "The force constants were fitted to the forces in 76 randomly displaced supercells, with Born charges found by perturbation theory with r²SCAN.", "The strongest bonds set the cubic forces' share, which says little of a loosely held atom.", "The carriers' medians are weighted by the heat that each mode carries, and that of the free path needn't be the product of the other two. These medians follow whichever modes still carry the heat, so more scattering can raise them.", "Branches are counted from the lowest at each wavevector.", "The phonons' mesh has 9,261 wavevectors, and a listed mode's share of the heat is that of all its equivalent wavevectors together. The modes nearest Γ also stand for the longer waves that the mesh misses, so their shares, and those of the lowest frequencies, depend on the mesh.", "The grains' walls are taken to scatter every phonon.", "Wavevectors q are in the reciprocal axes of the conventional cell.", "The remaining notes are on the crystal's structure and ground state.", "The gap in r²SCAN is typically 20 to 30% too narrow, by our tests."], "structure": {"cell": {"a": 5.163}, "sites": [["Be", "4a", 0, 0, 0], ["Se", "4c", 0.25, 0.25, 0.25]], "relaxed_in": "r²SCAN", "starting_structure": "a calculated one from the Materials Project"}, "values": {"conductivity_W_per_m_K": 100, "isotopically_pure_conductivity_W_per_m_K": 240, "conductivity_in_100_nm_grains_W_per_m_K": 37, "lattice_thermal_diffusivity_mm2_per_s": 52, "isochoric_heat_capacity_MJ_per_m3_K": 1.91, "heat_carriers": {"median_free_path_nm": 120, "median_speed_km_per_s": 3.1, "median_lifetime_ps": 37, "percent_of_heat_capacity_that_carries_half_the_heat": 6.8}, "frequency_below_which_heat_is_carried_cm-1": {"50%": 113, "90%": 173}, "percent_of_heat_by_frequency_cm-1": {"0 to 20": 3, "20 to 40": 14, "40 to 60": 10, "60 to 80": 7, "80 to 100": 8, "100 to 120": 13, "120 to 140": 14, "140 to 160": 13, "160 to 180": 10, "180 to 200": 5, "over 200": 2}, "percent_of_heat_by_branch": {"1": 33, "2": 38, "3": 28, "4": 0, "5": 0, "6": 1}, "modes_that_carry_the_most_heat": [{"branch": 3, "at": "q = (2/21, 0, 0)", "equivalent_wavevectors": 6, "frequency_cm-1": 35, "speed_km_per_s": 5.6, "lifetime_ps": 840, "percent_of_heat": 3.5}, {"branch": 3, "at": "q = (1/21, 1/21, 1/21)", "equivalent_wavevectors": 8, "frequency_cm-1": 35, "speed_km_per_s": 6.4, "lifetime_ps": 320, "percent_of_heat": 2.5}, {"branch": 1, "at": "q = (2/21, 2/21, 0)", "equivalent_wavevectors": 12, "frequency_cm-1": 27, "speed_km_per_s": 3.0, "lifetime_ps": 990, "percent_of_heat": 2.0}, {"branch": 1, "at": "q = (1/7, 1/21, 1/21)", "equivalent_wavevectors": 24, "frequency_cm-1": 37, "speed_km_per_s": 3.8, "lifetime_ps": 320, "percent_of_heat": 1.9}, {"branch": 1, "at": "q = (1/21, 1/21, 1/21)", "equivalent_wavevectors": 8, "frequency_cm-1": 18, "speed_km_per_s": 3.4, "lifetime_ps": 680, "percent_of_heat": 1.5}, {"branch": 2, "at": "q = (1/21, 1/21, 1/21)", "equivalent_wavevectors": 8, "frequency_cm-1": 18, "speed_km_per_s": 3.4, "lifetime_ps": 680, "percent_of_heat": 1.5}, {"branch": 2, "at": "q = (1/7, 1/21, 1/21)", "equivalent_wavevectors": 24, "frequency_cm-1": 39, "speed_km_per_s": 3.7, "lifetime_ps": 260, "percent_of_heat": 1.4}, {"branch": 1, "at": "q = (1/7, 1/7, 1/21)", "equivalent_wavevectors": 24, "frequency_cm-1": 41, "speed_km_per_s": 2.9, "lifetime_ps": 420, "percent_of_heat": 1.3}], "heat_capacity_weighted_anharmonic_linewidth_percent_of_frequency": 0.2, "cubic_forces_at_classical_thermal_displacements_percent_of_harmonic": 16, "four_phonon_percent_of_heat_carrying_phonons_scattering": 8, "tunnelling_percent_of_conductivity": 0}, "ground_state": {"method": "r²SCAN", "program": "dft", "energy_above_hull_meV_per_atom": 0, "magnetic_order": "none"}, "notes_on_the_results": {"notes": ["The conductivity would be 11% higher without four-phonon scattering, and 9% lower in the relaxation-time approximation.", "Our own correction for the longest sound waves, which phono3py's mesh samples poorly, gives 6% of the conductivity.", "A separate calculation of its harmonic spectrum, by frozen waves, found no imaginary mode at its own wavevectors."]}, "run_times": {"this_property": ["Drawing of randomly displaced supercells: 1 s on 4 vCPUs (AMD EPYC).", "r²SCAN single point, 74 runs: from 6 s (18 atoms, 20 k-points) to 26 s (32 atoms, 15 k-points) on 4 vCPUs (AMD EPYC), summing to 14 min.", "r²SCAN single point, 6 runs: from 5 s (24 atoms, 30 k-points) to 25 s (30 atoms, 36 k-points) on 16 vCPUs, summing to 76 s.", "r²SCAN DFPT permittivity and Born charges with their ground state (2 atoms, 7×7×7 k-mesh, 8×8×8 k-mesh for the field's response in a reduced basis): 12 s on 4 vCPUs (AMD EPYC).", "phono3py and FourPhonon, phonon Boltzmann transport with three-phonon scattering and randomly sampled four-phonon processes, after a fit of force constants to given forces (2 atoms, 9,261 three-phonon q-points): 1.7 min on 16 vCPUs (AMD EPYC).", "Together these used 1.8 vCPU-hours."]}}